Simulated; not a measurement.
{"material": "amorphous Hf₇₈La₁₄Si₈ oxide", "nominal_atomic_percent": {"Hf": 26.62, "La": 4.78, "O": 65.87, "Si": 2.73}, "how_its_cells_were_made": "The learned potential PET-MAD-S 1.6 cooled 6 melts of about 99 atoms (starting temperature 4400 to 4500 K) at 97 to 99 K/ps, with its pressure corrected to DFT's, to 45% of their starting temperature, and then to 300 K in a few ps. VASP, in r²SCAN+rVV10 without spin, then relaxed each glass's atoms and volume at 0 K. Springs kept the hot anions from pairing. So fast a quench leaves more disorder than a real glass has, and the composition may really crystallise or unmix.", "cell": "Number 1 of 6. One cell's values scatter about the glass's.", "atoms_in_the_cell": {"Hf": 27, "La": 4, "O": 66, "Si": 3}, "structure": {"method": "A learned potential's quench, last relaxed in r²SCAN+rVV10 by our DFT code.", "cubic_cell_side_angstrom": 10.924, "positions_angstrom": {"Hf": [[1.82, 2.54, 2.7], [7.08, 8.25, 6.25], [5.27, 2.1, 4.57], [8.17, 6.1, 2.06], [1.9, 10.43, 8.97], [10.3, 8.15, 3.73], [5.59, 5.17, 7.32], [0.7, 2.78, 6.38], [4.53, 0.3, 0.0], [4.67, 9.9, 3.55], [4.41, 10.4, 6.67], [10.65, 4.85, 4.12], [2.27, 6.49, 10.0], [9.54, 5.32, 7.1], [1.75, 10.69, 5.04], [4.82, 8.37, 9.29], [5.16, 7.0, 1.96], [7.17, 5.47, 10.04], [7.17, 4.7, 4.69], [1.67, 2.62, 10.41], [7.83, 10.23, 3.53], [9.81, 10.1, 6.55], [4.8, 3.57, 1.66], [9.87, 7.97, 8.95], [2.44, 8.6, 1.45], [0.08, 5.58, 0.85], [7.53, 9.09, 0.69]], "La": [[7.9, 2.49, 1.31], [7.25, 2.24, 7.55], [1.74, 7.22, 6.31], [10.62, 10.74, 1.35]], "O": [[0.7, 6.63, 4.41], [5.51, 1.13, 6.6], [6.09, 9.53, 5.05], [1.44, 0.65, 3.27], [1.1, 4.52, 10.45], [7.69, 4.46, 6.82], [2.92, 1.09, 10.01], [2.12, 3.16, 7.9], [10.13, 6.37, 2.56], [0.21, 7.0, 10.13], [5.51, 8.83, 7.41], [3.59, 5.32, 6.86], [2.85, 8.05, 8.72], [2.48, 0.01, 7.04], [1.46, 3.2, 4.6], [5.59, 1.84, 0.55], [6.15, 3.42, 3.18], [5.9, 9.68, 10.51], [8.41, 8.96, 7.61], [8.66, 8.76, 5.04], [9.0, 5.78, 5.15], [8.55, 8.18, 2.35], [6.53, 6.19, 3.27], [0.42, 9.18, 5.38], [9.85, 10.13, 3.36], [1.65, 9.67, 10.84], [9.14, 9.05, 10.51], [0.48, 1.18, 9.27], [8.94, 1.53, 3.11], [8.61, 4.39, 3.12], [0.18, 9.51, 8.18], [0.56, 4.19, 2.34], [5.45, 3.83, 5.78], [3.28, 9.18, 5.28], [2.97, 2.97, 0.95], [1.77, 6.72, 1.08], [0.62, 1.92, 0.99], [9.87, 2.96, 5.18], [8.66, 6.2, 8.82], [3.8, 8.09, 2.92], [3.99, 7.63, 0.15], [1.5, 5.77, 8.21], [0.33, 4.78, 6.18], [6.34, 4.03, 8.88], [10.09, 3.11, 7.94], [0.29, 0.8, 6.06], [4.1, 10.29, 8.91], [5.87, 6.63, 8.88], [8.94, 2.09, 10.12], [10.38, 7.15, 7.13], [3.83, 0.52, 4.76], [6.57, 4.45, 0.78], [8.55, 0.41, 5.37], [3.78, 10.4, 1.65], [6.19, 9.05, 2.42], [9.14, 0.68, 7.92], [7.41, 2.56, 5.09], [3.79, 2.67, 3.26], [6.37, 6.43, 5.95], [8.05, 10.81, 1.47], [0.86, 8.87, 2.53], [9.0, 5.28, 0.37], [4.14, 5.39, 1.87], [3.53, 4.92, 9.42], [6.82, 7.05, 0.57], [6.13, 0.6, 3.47]], "Si": [[2.68, 4.68, 8.04], [9.91, 1.74, 8.88], [8.81, 1.87, 4.65]]}}, "density": {"method": "The volume that VASP's r²SCAN+rVV10 gave after the learned potential's quench.", "known_error": "It was 4% from the measured density (root mean square) in 45 oxide glasses and dense films.", "g_per_cm3": 8.3}, "thermal_conductivity": {"method": "Calculated by the harmonic theory of Allen and Feldman, in r²SCAN+rVV10 without spin, by our plane-wave PAW DFT code. That relaxed the cell's atoms again at its volume, to 0.003 eV/Å, and found its force constants by perturbation theory, at 500 eV and Γ. They were interpolated to 4×4×4 wavevectors, with the long-ranged forces of the Born charges. A mode's diffusivity sums its couplings to the others by the heat flux, and we gave that sum's delta function a Gaussian's standard deviation of 1.1 meV, which is four spacings of the lower half of the modes. The modes have Bose–Einstein statistics, and the structure is frozen at every temperature. Anharmonicity, the long free paths of sound waves, any electrons' heat and a film's interfaces are left out.", "known_error": "It usually reads low, and it failed its check on films. For about 55 bulk oxide glasses at room temperature, it gave a median 0.8 of the measured value, and 0.65 to 1.1 for eight in ten. About a quarter of those were measured as diffusivities, which we multiplied by our own heat capacities. For 19 oxide and nitride films the median was 0.8 too, but that range was 0.5 to 1.6, and it predicted the changes between one laboratory's films no better than assuming none. In–Zn and In–Ga–Zn oxides read 0.45 to 0.75, and no oxide of Hf or Zr could be checked. Other temperatures are nearly unchecked, and the cold values can be much lower still, as Si₃N₄'s was at 100 K.", "at_300_k_w_per_m_k": 0.766, "along_x_y_and_z_at_300_k_w_per_m_k": [0.784, 0.738, 0.776], "by_temperature_w_per_m_k": {"100 K": 0.391, "150 K": 0.529, "200 K": 0.634, "250 K": 0.711, "300 K": 0.766, "400 K": 0.835, "500 K": 0.874, "600 K": 0.897}}, "dielectric_response": {"method": "Perturbation theory in r²SCAN+rVV10 by our DFT code, on a shifted 2×2×2 mesh, with the ions' part from the harmonic modes at Γ. One soft mode can dominate that part in a cell.", "known_error": "These weren't themselves checked against measurements. In 356 oxide cells both constants were a median 2% above those of a method in VASP, whose static constant erred by about 25% against measured oxides. That one was 1.6 to 1.8 times too high for five of nine films with much La or Zr, and only 0.4 to 0.6 of the four highest measured constants, those of Nb₂O₅, SrTa₂O₆, LaLuO₃ and a bismuth borate.", "electronic_dielectric_constant": 4.09, "static_dielectric_constant": 19.0, "mean_born_charges_e": {"Hf": 4.89, "La": 4.24, "O": -2.41, "Si": 3.3}}, "run_times": ["r²SCAN+rVV10 relaxation, perturbation theory with a field and Allen–Feldman sums in our DFT code (100 atoms): 667 s on 16 vCPUs (AMD EPYC)."]}